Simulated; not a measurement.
{"formula": "Ge2ON2", "space_group": "Cmc2_1", "property": "point defect", "of": {"defect": "Er on Ge's site"}, "method": {"name": "r²SCAN supercell at one k-point, searched from several starting structures in PBEsol, corrected for its size, and set against HSE06's band edges, with the 4f electrons of Er held in the core, as many as Er³⁺ has", "program": "VASP 6.6.1, with our DFT code for the band edges and the permittivity, and pydefect 0.10.1 for the correction", "known_error": "This sort of defect wasn't checked systematically, but donors' levels deeper than 0.1 eV were 0.4 eV from measured ones on average, and anion vacancies' 0.6 eV; any level at which the 4f shell of Er gains or loses an electron is missing, and so is any charge that needs one, and localised holes were up to 0.8 eV too deep; formation energies were 0.5 eV off for Schottky and Frenkel pairs, nearly all in halides, and a like calculation of neutral oxygen vacancies was 0.8 eV off."}, "notes": ["Charges from +1 to −1 were calculated, in a supercell of 60 atoms whose images lie 9.8 Å apart. There, at one mean-value k-point, away from Γ, VASP relaxed ten defect structures with PBEsol, and then, with r²SCAN, the best at each charge that the defect held. A relaxation stops, often at its first step in the second functional, once it is predicted to gain under 4 meV more in the first or 8 meV in the second, and that gain is counted. One that runs out of steps may have up to 50 meV left. The size correction (after Kumagai and Oba) uses a static permittivity of 6.6 to 7.6 by axis.", "The 4f electrons of Er are held in the core, so any band edge, level or trapping that they would bring is left out.", "The remaining notes are on the crystal's structure and ground state.", "The gap in r²SCAN is typically 20 to 30% too narrow, by our tests."], "caution": "Some of these results are doubtful; see the notes after them.", "structure": {"cell": {"a": 9.33, "b": 5.775, "c": 5.124}, "sites": [["Ge", "8b", 0.1751, 0.1542, 0], ["O", "4a", 0, 0.2404, 0.0817], ["N", "8b", 0.2083, 0.1283, 0.6508]], "relaxed_in": "r²SCAN", "starting_structure": "a measured one from the Crystallography Open Database"}, "values": {"host_band_gap_eV": 4.43, "stable_charges": [0, -1], "further_charges_may_be_stable": true, "transition_levels": [{"charges": "0/-1", "above_valence_band_eV": 1.43, "below_conduction_band_eV": 3.0, "kind": "hole localised at the defect"}], "formation_energy_with_fermi_level_at_valence_band_top_eV": {"0": 5.53, "-1": 6.96}, "formation_energy_with_fermi_level_in_mid_gap_eV": 4.75, "growth_for_these_energies": {"chemical_potentials_from_elements_at_0_K_eV": {"Er": -6.41, "Ge": 0.0}, "in_equilibrium_with": ["elemental Ge", "solid Ge₃N₄ from the Materials Project", "solid GeO₂ from the Materials Project", "solid Er₂Ge₂O₇ (structure by analogy)"]}, "unpaired_electrons_outside_4f_shells": {"0": 1, "-1": 0}, "capture_of_a_carrier": {"charge_before": 0, "captures": "electron", "zero_phonon_line_eV": 3.0, "relaxation_energy_eV": 0.87, "mean_phonon_energy_meV": 56, "huang_rhys_factor": 15.4, "classical_barrier_to_nonradiative_capture_eV": 1.31, "emission_peak_if_radiative_eV": 2.13, "emission_width_at_300_K_eV": 0.58}}, "ground_state": {"method": "r²SCAN", "program": "our DFT code", "energy_above_hull_meV_per_atom": 4, "magnetic_order": "none"}, "notes_on_the_results": {"notes": ["Aligned by the mean electrostatic potential, HSE06's valence-band top lies 0.64 eV below r²SCAN's, and its conduction-band bottom 0.34 eV above r²SCAN's, whose gap is 3.45 eV with the supercell's settings. Unless it is said below, a deep level stays put while those edges move, so its depth changes by that edge's shift.", "At the level (0/−1) the hole is localised on a single N (one with 1 Er and 2 Ge neighbours). Its energy is taken from the orbital that it empties, in the distorted cell with that orbital filled, since r²SCAN would spread it out, and moves with the valence-band top from r²SCAN to HSE06. It isn't known whether the defect can turn positive, since no starting structure put a second hole into the first one's distortion.", "At a charge of −1, it has 1 O at 2.05 Å and 3 N at 2.14 to 2.17 Å, where Ge had 1 O at 1.76 Å and 3 N at 1.83 Å, and lies 0.3 Å off the site. At a charge of 0 the defect has the localised hole. 70% of its orbital is on one N. The N's 2 bonds to Ge, of 1.80 Å, lengthen by 0.08 Å, and its bond to Er, of 2.17 Å, lengthens by 0.15 Å.", "By these energies the crystal can't form from N₂ and O₂ at 1000 K and 1 bar (−1.03 eV for N and −1.10 eV for O), so, of the growths that its competing phases allow, the one that needs the least of those gases is taken, whether or not it is the best. These energies put the crystal 4 meV per atom above its competing phases of other formulas, which is within the functional's error, so it is taken as level with them, which narrows the chemical potentials' range or fixes them.", "At a charge of 0 the defect can capture an electron from the conduction-band bottom, which frees 3.00 eV. The atoms then move, by 3.5 amu^½ Å in mass-weighted distance, and give 0.87 eV to phonons, so the emission peaks at 2.13 eV. Of that relaxation, 0.25 eV is the correction for the cell's size, mostly for the ions' polarisation beyond it. The motion and its forces are only those within the cell. By the forces that set off that motion, the phonons' mean energy is 56 meV, and so the Huang–Rhys factor is 15. That makes the band 0.52 eV wide at half its height in the cold, and 0.58 eV at 300 K. The two states' parabolas cross 1.3 eV up, which is the classical barrier to capture without light. Any error in HSE06's gap passes into these energies. Stiff modes rule the phonons' mean energy, so the Huang–Rhys factor is a lower bound. This isn't the light of a transition within Er's own d or f shells, which wasn't calculated. In our tests in GaN, this method's emission peaks were 0.15 to 0.9 eV too low.", "These further numbers aren't settled. A state at a charge of +1 isn't counted, since this method can't put a further, loosely held hole on the same footing as the trapped first one. If it is counted, then by r²SCAN's own states, at +1, 0 and −1, without the trapped one, (+1/0) lies 0.11 eV above the valence-band top. A carrier in a wide orbital is counted from its band edge there, and moves with it from r²SCAN to HSE06. The energy of so spread a hole depends on the cell. At its one k-point, the perfect crystal's highest filled level lies 0.19 eV below the valence-band top.", "By this method a hole also traps itself in the perfect crystal, by 0.40 eV, so no more than the rest of its depth binds it to the defect.", "Only the nearest neighbours are listed, so longer bonds may be left out. HSE06 often makes so wide a gap too narrow, by a few tenths of an eV or, in the widest, by over 2 eV, so levels may lie further from one edge or both than is given, and one just inside the true gap may be missed. The edges' error also passes into the formation energies of charged states, and of those with a shallow or localised carrier.", "The remaining notes are on the crystal's structure and ground state.", "Only estimates put some other structures of this formula higher, so one may still be lower. They rest partly on a stored DFT result in VASP's r²SCAN, shifted by a fit to the scale of our DFT code's r²SCAN, and partly on structures that a learned potential relaxed, and DFT didn't."]}, "run_times": {"this_property": ["Our DFT code, r²SCAN single point (10 atoms, 72 k-points): 11 s on 4 vCPUs (AMD EPYC).", "Our DFT code, HSE06 single point with band energies (10 atoms, 48 k-points, bands at 2 k-points): 41 s on 16 vCPUs (AMD EPYC).", "Our DFT code, r²SCAN single point with band energies (10 atoms, 180 k-points, bands at 4 k-points): 15 s on 4 vCPUs (AMD EPYC).", "Our DFT code, r²SCAN DFPT Γ-point phonons, permittivity and Born charges with their ground state (10 atoms, 72 k-points, further k-points of its own for the field's response): 11 s on 16 vCPUs (AMD EPYC).", "pydefect, finite-size charge corrections, 16 runs: 2 to 3 s each on 4 vCPUs, summing to 36 s.", "Its runs, timed or not, include those on the perfect crystal, and any on an element, but not those behind its hull of competing phases."]}}